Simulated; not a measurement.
{"step": "SiN(C(CH3)(NCH3))(CH3)* → Me-amd* + Si*", "abbreviations": {"Me-amd": "N,N'-dimethylacetamidinate, C4H9N2"}, "face": "NiSi(010)", "about": "Part of a network of reactions for the thermal atomic layer deposition of NiSi on itself. The slab was cut from the crystal at rev-vdW-DF2's lattice (a = 5.156, b = 3.364, c = 5.600 Å), and is 6.7 Å thick, with its lowest 40% of atoms held and Ni and Si outermost. In rev-vdW-DF2 its surface energy is 16% above that of the lowest face that was tried, (111), at chemical potentials midway between those of the film's equilibria with its two neighbouring solids. In rev-vdW-DF2's tests of this slab with Cl, CO and an adatom, a finer k-mesh than the energies' moved an energy of adsorption by up to 0.01 eV (0.9%), a wider cell (where the site was the same) by 0.05 eV (3.9%), and more held layers by 0.03 eV (2.3%), where the percentages are of those energies' mean size. Large adsorbates in the wide cell also shift the top atoms sideways, by up to 0.5 Å, which those tests don't cover. ", "method": "Plane-wave PAW DFT in our DFT code. rev-vdW-DF2 made the structures and vibrations, from starts that learned potentials proposed, and r²SCAN+rVV10, optB88-vdW and RPBE are single points on those structures. optB88-vdW is close kin to rev-vdW-DF2, so their agreement shows little, and RPBE has no dispersion, so it binds large fragments too weakly. A star marks what is adsorbed. Each fragment is alone in its cell on a clean face, where a film that grows is crowded and rough. Energies are electronic, with no zero-point energy unless they say so. The slab is Ni40Si40, with its lowest 32 atoms held, in a cell of 1.16 nm² by 25 Å, with a dipole correction. Its k-mesh is 2×2 shifted for structures and 3×3 shifted for energies, which are extrapolated from a Gaussian smearing of 0.2 eV. Each energy had a search for lower electronic states. rev-vdW-DF2's also tested for a magnet, and the other methods have spin only where it found one. Wavenumbers are with the slab held still, so by the reduced mass the stretch of a bond to one of its atoms is too low, by up to about half where that atom is much the lighter. Reactants and products are each at their lowest found, and apart, from runs that aren't among those timed here. Atoms count as bonded within 1.22 times the sum of their covalent radii plus 0.1 Å, and hollows of different stacking aren't told apart.", "search": "The learned potential PET-MAD began 18 scans and 40 guesses with the bonds half made, and refined the lowest, which it also tried at 24 other places. Another learned potential climbed from 32 copies of the lowest tops. DFT tried 4 of the lowest paths, and a lower one may exist. Moves between sites and conformers are taken to be faster than the step. One calculator jumped between all these structures, which is the likely cause of any warning on its trajectory's energy.", "known_errors": ["Against 15 barriers of small molecules on Ru, Rh, Ir and NiAl, derived from measurements (three are those of functionals that match molecular beams, one of them RPBE), the mean absolute error was 0.41 eV (46% of the mean size) in rev-vdW-DF2, 0.50 (55%) in r²SCAN+rVV10, 0.35 (39%) in optB88-vdW and 0.16 (18%) in RPBE. On average rev-vdW-DF2 put the 7 from the gas 0.56 eV (77%) too low, the 5 splittings on the surface 0.29 eV (31%) too low and the 3 recombinations 0.28 eV (22%) too high. In rev-vdW-DF2, 29 differences between them of over 0.2 eV (0.87 on average) were 58% off, and 86% had the right sign. So rev-vdW-DF2 missed our pass mark (0.2 eV and 25%, with differences under 50% off and 85% right in sign). RPBE met it. Trends between faces are barely tested. No measured case had a halogen, a precursor or a large ligand, or was on Mo or a silicide.", "A random 162 steps were searched again on PET-MAD alone, about three times as hard and from another seed. In rev-vdW-DF2 its top was over 0.1 eV lower (about 14% of a typical barrier) in 24, and that much higher in 11. Only 10 of the lower ones were converged saddles that lead to the products, and those were at most 0.5 eV lower.", "As a test of the program alone, VASP made r²SCAN+rVV10 single points on the same structures for 1099 steps of smaller fragments without spin. Its barriers differed from our DFT code's by a mean 0.004 eV (0.6% of their mean size), and by at most 0.03."], "outcome": "The top is a saddle that was converged on DFT's forces, with a negative curvature along its mode. DFT relaxations from its two sides gave the structures before and after it. Those could stop at 0.05 eV/Å, so either may be a shelf and no true minimum.", "top_above_the_reactants_eV": {"rev-vdW-DF2": 0.43, "r²SCAN+rVV10": 0.43, "optB88-vdW": 0.48, "RPBE": 0.57, "range": "0.14 eV, 29% of their mean size (0.05 eV without RPBE)"}, "reaction_energy_eV": {"rev-vdW-DF2": -0.44, "r²SCAN+rVV10": -0.53, "optB88-vdW": -0.43, "RPBE": -0.25, "range": "0.28 eV, 68% of their mean size (0.10 eV without RPBE)", "signs": "agree"}, "rates": {"about": "By transition-state theory, at kT/h over the highest in free energy of the top and the two sides, with no tunnelling, diffusion or count of equivalent paths. Where two fragments meet, a constant is per site, and is to be multiplied by both coverages. The adsorbate's atoms vibrate harmonically on a rigid slab, with imaginary modes and those under 50 cm⁻¹ raised to that, which understates the entropy of what is loosely bound.", "°C": [200, 300, 400], "forward": {"rev-vdW-DF2_zero_point_change_to_the_top_eV": -0.04, "rev-vdW-DF2_prefactor_over_the_top_at_300_°C_per_s": "2.4e+12", "log10_rate_constant_per_s": {"rev-vdW-DF2": [8.2, 9.0, 9.5], "r²SCAN+rVV10": [8.2, 8.9, 9.5], "optB88-vdW": [7.7, 8.5, 9.1], "RPBE": [6.7, 7.7, 8.4], "range": [1.5, 1.3, 1.1], "range_without_RPBE": [0.5, 0.5, 0.4]}}, "backward": {"rev-vdW-DF2_zero_point_change_to_the_top_eV": -0.02, "rev-vdW-DF2_prefactor_over_the_top_at_300_°C_per_s": "2.8e+12", "log10_rate_constant_per_s": {"rev-vdW-DF2": [3.4, 5.0, 6.1], "r²SCAN+rVV10": [2.4, 4.2, 5.4], "optB88-vdW": [2.9, 4.6, 5.8], "RPBE": [3.9, 5.4, 6.4], "range": [1.5, 1.2, 1.0], "range_without_RPBE": [1.0, 0.8, 0.7]}}}, "in_rev-vdW-DF2": {"apart": {"SiN(C(CH3)(NCH3))(CH3)*": "N to 1 Si; Si to 2 Ni and 4 Si", "Me-amd*": "N to 1 Si (×2)", "Si*": "Si to 2 Ni and 3 Si"}, "along_the_path": {"before": {"eV_against_the_top_on_the_structures_mesh": -0.45, "parting_N11–Si16_Å": 1.83, "bonded": "N to 1 Si; Si to 2 Ni and 4 Si"}, "top": {"eV_against_the_top_on_the_structures_mesh": 0.0, "parting_N11–Si16_Å": 2.15, "bonded": "N to 1 Si; N to 1 Ni; Si to 2 Ni and 3 Si"}, "after": {"eV_against_the_top_on_the_structures_mesh": -0.15, "parting_N11–Si16_Å": 3.0, "bonded": "N to 1 Si; N to 1 Ni; Si to 3 Ni and 3 Si"}}, "at_the_top": {"bonds_to_the_slab_Å": {"N5–Si(s)": [1.87], "N11–Ni(s)": [2.12], "Si16–Si(s)": [2.3, 2.33, 2.69], "Si16–Ni(s)": [2.3, 2.65]}, "own_bonds_Å": {"C1–N5": 1.46, "N5–C6": 1.34, "C6–C7": 1.5, "C6–N11": 1.34, "N11–C12": 1.47, "N11–Si16": 2.15}, "bader_charge_e": -0.3, "bader_charges_e": {"C1": 0.32, "N5": -1.39, "C6": 1.0, "C7": 0.02, "N11": -1.22, "C12": 0.32, "Si16": 0.41}, "work_function_eV": {"clean": 5.01, "with_it": 3.44}, "d_band_centre_of_the_bonded_atoms_when_clean_eV": -2.02, "largest_move_of_a_slab_atom_Å": 0.37, "wavenumbers_cm-1": "38i 60 95 112 159 174 182 193 235 239 261 300 316 336 368 428 527 542 606 804 941 1002 1026 1081 1089 1102 1131 1144 1346 1359 1371 1406 1408 1416 1420 1438 1442 1454 1482 2865 2919 2943 2946 2990 2992 3016 3022 3066", "structure_Å": "C1 0.00 0.00 2.52; H2 -0.23 -1.07 2.66; H3 0.87 0.07 1.84; H4 0.30 0.45 3.47; N5 -1.11 0.73 1.91; C6 -1.89 1.49 2.71; C7 -1.96 1.23 4.19; H8 -1.61 0.23 4.43; H9 -1.35 1.96 4.75; H10 -2.99 1.34 4.53; N11 -2.60 2.48 2.15; C12 -3.47 3.30 3.00; H13 -2.97 3.63 3.92; H14 -4.39 2.74 3.25; H15 -3.77 4.19 2.43; Si16 -1.35 3.62 0.82; Si(s) -1.61 0.59 0.11; Ni(s) -3.14 2.35 0.11; Si(s) -2.49 3.88 -1.61; Ni(s) -0.86 2.27 -1.41; Si(s) 0.80 3.24 0.11; Si(s) -1.70 5.79 0.03"}}, "run_times": ["a search for a fragment's poses with the learned potential PET-MAD (96 atoms): 856 s on 16 vCPUs (Intel Xeon).", "a search for a step's saddles with the learned potential PET-MAD (96 atoms): 2,534 s on 16 vCPUs (Intel Xeon).", "rev-vdW-DF2 search for a saddle and its ends in our DFT code, with the learned potential PET-MAD choosing the steps, 2 runs (96 atoms): 420 to 2,795 s each on 16 vCPUs (AMD EPYC, Intel Xeon).", "rev-vdW-DF2 relaxation of a slab in our DFT code (80 atoms): 40 s on 16 vCPUs (Intel Xeon).", "rev-vdW-DF2 single point on a slab in our DFT code, with a search for lower electronic states, 3 runs (80 to 96 atoms): 38 to 545 s each on 16 vCPUs (AMD EPYC, Intel Xeon).", "r²SCAN+rVV10 single point on a slab in our DFT code, with a search for lower electronic states, 2 runs (80 to 96 atoms): 175 to 477 s each on 16 vCPUs (AMD EPYC, Intel Xeon).", "optB88-vdW single point on a slab in our DFT code, with a search for lower electronic states, 2 runs (80 to 96 atoms): 35 to 73 s each on 16 vCPUs (AMD EPYC, Intel Xeon).", "RPBE single point on a slab in our DFT code, with a search for lower electronic states, 2 runs (80 to 96 atoms): 28 to 82 s each on 16 vCPUs (AMD EPYC, Intel Xeon).", "searches for saddles and their ends with a learned potential, and not DFT (96 atoms): 35 s on one shared H100.", "rev-vdW-DF2 force constants of an adsorbate by finite differences in our DFT code, 3 runs (96 atoms): 462 to 509 s each on 16 vCPUs (AMD EPYC)."]}